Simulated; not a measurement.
{"formula": "Na2CeMnSe4", "space_group": "P2/m", "property": "band gap", "method": {"name": "HSE06, without phonons or spin–orbit coupling", "program": "dft", "known_error": "In our tests on eight chalcogenides of divalent manganese, HSE06 missed the measured gap by 0.3 eV on average, and was about 1 eV too narrow in the one oxide."}, "notes": ["Whether the gap is direct is judged in the zone of the magnetic cell, which is twice as large as the crystal's primitive cell and folds its bands.", "HSE06 can hold up moments and open a false gap in a compound that is really a metal, as many with one d electron or a mixed valence are.", "The remaining notes are on the crystal's structure and ground state.", "r²SCAN leaves the 4f electron of trivalent Ce at the Fermi level, which can make an insulator a metal. A partly filled 4f shell has several states in r²SCAN, and a calculation can end in one that is up to 0.1 eV per atom above the lowest.", "r²SCAN can choose the wrong magnetic order, or give one to a crystal that really has none."], "caution": "The crystal's structure or ground state is in some doubt; see the notes after the results.", "structure": {"cell": {"a": 6.906, "b": 4.125, "c": 7.296, "beta": 108.8}, "sites": [["Na", "1a", 0, 0, 0], ["Na", "1e", 0.5, 0.5, 0], ["Ce", "1f", 0, 0.5, 0.5], ["Mn", "1g", 0.5, 0, 0.5], ["Se", "2m", 0.2517, 0, 0.7309], ["Se", "2n", 0.2687, 0.5, 0.2803]], "relaxed_in": "r²SCAN", "starting_structure": "a calculated one from the Alexandria database"}, "values": {"band_gap_eV": 1.23, "gap_type": "indirect", "least_direct_gap_eV": 1.27}, "ground_state": {"method": "r²SCAN", "program": "dft", "energy_above_hull_meV_per_atom": 26, "band_gap_eV": 0.36, "magnetic_order": "antiferromagnetic"}, "notes_on_the_results": {"notes": ["The remaining notes are on the crystal's structure and ground state.", "Its Ce comes out tetravalent, with no moment, which is doubtful in a compound without N, O, F or Cl: in our tests Ce was trivalent in all 30 such compounds that had a gap and a measured structure, though most of their formulas ask for that. So the real crystal, if it exists, may have moments on Ce, and then a narrower gap or none, whatever the method's usual error."]}, "run_times": {"this_property": ["HSE06 single point with band energies (16 atoms, 20 k-points, bands at 7 k-points, spin-polarised): 9.0 min on 16 vCPUs (Intel Xeon)."]}}